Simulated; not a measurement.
{"formula": "NbO2I", "space_group": "Pnma", "property": "orbital make-up of the electronic states", "method": {"name": "r²SCAN+rVV10, with Löwdin's projections of the states", "program": "our DFT code", "known_error": "In our tests on 61 crystals, our DFT code and VASP agreed within 0.05 eV on a centre and 1 point on a share nine times in ten, but another choice of orbitals often changes a share by 10 to 60% of itself, and typically moves a centre by 0.1 eV, or by 0.3 for an early metal's d and 0.7 for a metal's p."}, "notes": ["Our DFT code projects the states on free atoms' orbitals, made orthogonal by Löwdin's method, and our own script averages over energy, so counts and shares are approximate.", "A shell's centre is the mean energy of the middle 80% of its filled states, over all its element's atoms, and its marks are the means around their 10% and 90% points. Its count includes its share of the bonds, so a formally empty shell has one too.", "What a shell has below the lowest energy that is counted, as in the 2s bands of N, O and F, is left out, so its count can be short.", "Energies are from the valence-band top, and states are counted down to −12 eV. A shell may have gaps between its marks, so its centre is a mean and needn't be a level. Weight in a distant band can pull a mark far out, and the centre too.", "The shares of the highest filled and the lowest empty state are means over any states that are degenerate with them. Those within 0.3 eV can differ, since a flatter band nearby can outweigh that state.", "The rest of the states lies in shells that aren't named, such as most elements' outer s, or in no orbital, as between the atoms. Most metals' empty p shells aren't projected on, so their neighbours' counts and shares take in part of that weight.", "These states are calculated without spin–orbit coupling, which would split I 5p.", "The remaining notes are on the crystal's structure and ground state.", "The gap in r²SCAN+rVV10 is typically 20 to 30% too narrow, by our tests."], "structure": {"cell": {"a": 20.953, "b": 3.763, "c": 3.917}, "sites": [["Nb", "4c", 0.0662, 0.25, 0.0473], ["O", "4c", 0.0723, 0.25, 0.5041], ["O", "4c", 0.4679, 0.25, 0.4948], ["I", "4c", 0.3251, 0.25, 0.4984]], "relaxed_in": "r²SCAN+rVV10", "starting_structure": "a calculated one from the Materials Project"}, "values": {"filled_shells": {"Nb 4d": {"electrons_per_atom": 2.7, "centre_eV": -4.97, "lower_mark_eV": -7.1, "upper_mark_eV": -2.1}, "O 2p": {"electrons_per_atom": 4.8, "centre_eV": -4.43, "lower_mark_eV": -6.8, "upper_mark_eV": -2.4}, "I 5p": {"electrons_per_atom": 5.2, "centre_eV": -1.93, "lower_mark_eV": -3.8, "upper_mark_eV": -0.7}}, "shares_within_0.3_eV_of_the_valence_band_top_percent": {"I 5p": 88, "Nb 4d": 7, "O 2p": 4, "the rest": 1}, "shares_within_0.3_eV_of_the_conduction_band_bottom_percent": {"Nb 4d": 80, "O 2p": 9, "I 5p": 9, "the rest": 2}, "shares_of_the_highest_filled_state_percent": {"I 5p": 92, "Nb 4d": 4, "O 2p": 4, "the rest": 1}, "shares_of_the_lowest_empty_state_percent": {"Nb 4d": 78, "I 5p": 13, "O 2p": 8, "the rest": 1}}, "ground_state": {"method": "r²SCAN+rVV10", "program": "our DFT code", "energy_above_hull_meV_per_atom": 0, "magnetic_order": "none"}, "run_times": {"this_property": ["Our DFT code, r²SCAN+rVV10 single point with density of states (16 atoms, 147 k-points, 630-point k-mesh for the density of states): 35 s on 16 vCPUs (AMD EPYC)."]}}